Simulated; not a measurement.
{"formula": "C8H16B2CaN4", "space_group": "Ccce", "property": "electric field gradients and quadrupole couplings", "method": {"name": "r²SCAN+rVV10", "program": "dft", "known_error": "In our tests on 74 crystals, 83 quadrupole couplings of various elements lay typically 10% from the measured ones, and within 25% four times in five, though small ones can be far off."}, "notes": ["The gradients are for atoms at rest. Vzz is the tensor's principal value of largest size. A coupling is the size of eQVzz/h, for the isotope's tabulated quadrupole moment Q (Stone, IAEA, INDC(NDS)-0833, 2021). A site's number counts its element's sites in the structure's order.", "Our tests had no ²H, and no ¹⁴N in a molecule. Where water or a CH₃, NH₃ or NH₄ group turns, a measured coupling is an average, and can be far smaller.", "The remaining notes are on the crystal's structure and ground state.", "The gap in r²SCAN+rVV10 is typically 20 to 30% too narrow, by our tests."], "caution": "Some of these results are doubtful; see the notes after them.", "structure": {"origin_choice": 2, "cell": {"a": 10.288, "b": 10.919, "c": 11.073}, "sites": [["Ca", "4a", 0, 0.25, 0.25], ["B", "8e", 0.2699, 0.25, 0.25], ["C", "16i", 0.0783, 0.0973, 0.5085], ["C", "16i", 0.0673, 0.0135, 0.6021], ["N", "16i", 0.0108, 0.0839, 0.4063], ["H", "16i", 0.1222, 0.0261, 0.6847], ["H", "16i", 0.1417, 0.1761, 0.5169], ["H", "16i", 0.1641, 0.1807, 0.8107], ["H", "16i", 0.2012, 0.1896, 0.1812]], "relaxed_in": "r²SCAN+rVV10", "starting_structure": "a measured one from the Crystallography Open Database"}, "values": {"sites": {"Ca": {"Vzz_1e21_V_per_m2": 0.7, "asymmetry": 0.06, "isotope": "43Ca", "quadrupole_coupling_size_MHz": 0.693, "highest_NQR_line_MHz": 0.148}, "B": {"Vzz_1e21_V_per_m2": 0.51, "asymmetry": 0.92, "Vzz_axis": "at 90° to the line to its nearest atom, an H", "isotope": "11B", "quadrupole_coupling_size_MHz": 0.501, "highest_NQR_line_MHz": 0.283}, "C1": {"Vzz_1e21_V_per_m2": 3.24, "asymmetry": 0.71}, "C2": {"Vzz_1e21_V_per_m2": 3.32, "asymmetry": 0.73}, "N": {"Vzz_1e21_V_per_m2": -9.25, "asymmetry": 0.44, "isotope": "14N", "quadrupole_coupling_size_MHz": 4.57, "highest_NQR_line_MHz": 3.93}, "H1": {"Vzz_1e21_V_per_m2": 2.74, "asymmetry": 0.07, "isotope": "2H", "quadrupole_coupling_size_MHz": 0.189, "highest_NQR_line_MHz": 0.145}, "H2": {"Vzz_1e21_V_per_m2": 2.77, "asymmetry": 0.07, "isotope": "2H", "quadrupole_coupling_size_MHz": 0.191, "highest_NQR_line_MHz": 0.147}, "H3": {"Vzz_1e21_V_per_m2": 1.86, "asymmetry": 0.05, "isotope": "2H", "quadrupole_coupling_size_MHz": 0.129, "highest_NQR_line_MHz": 0.098}, "H4": {"Vzz_1e21_V_per_m2": 1.74, "asymmetry": 0.18, "isotope": "2H", "quadrupole_coupling_size_MHz": 0.12, "highest_NQR_line_MHz": 0.095}}}, "ground_state": {"method": "r²SCAN+rVV10", "program": "dft", "energy_above_hull_meV_per_atom": 366, "magnetic_order": "none"}, "notes_on_the_results": {"notes": ["By Löwdin's projections, B's p orbital along the axis of Vzz holds 0.87 electrons, and the two across it 0.98 each on average. These counts move charge from anions to cations, so they compare only between sites with like neighbours, and to about 0.03 electron. In our tests an imbalance of under 0.2 electron followed the gradient poorly.", "Where the asymmetry is near 1, Vzz's sign and axis say little.", "The remaining notes are on the crystal's structure and ground state.", "Its volume ends 6% smaller than in the measured structure from which it began. The calculation leaves out thermal and zero-point expansion."]}, "run_times": {"this_property": ["r²SCAN+rVV10 single point with electric field gradients (62 atoms, 72 k-points): 17 s on 16 vCPUs (AMD EPYC).", "r²SCAN+rVV10 single point (62 atoms, 72 k-points): 26 s on 16 vCPUs (AMD EPYC).", "Together these used 11 vCPU-minutes."]}}